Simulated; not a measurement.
{"formula": "La6SbS5", "space_group": "C2/m", "property": "relaxed structure and formation energy", "method": {"name": "r²SCAN+rVV10", "program": "dft"}, "notes": ["A learned potential took the relaxation's first steps, and DFT finished it. No distortion of lower symmetry was looked for, except any that an order of spins or orbitals brings, so the crystal may be unstable against one.", "The values with spin–orbit coupling rest on a further run, with no atom moved. All the others leave it out.", "The hull is built from a list of measured and predicted phases of these elements, in the same method. Most of those were relaxed by a learned potential and then loosely by DFT, which in a few left the potential's cell as it was.", "The states at the Fermi level are averaged over about 0.1 eV.", "A label such as La1 counts that element's sites, in the structure's order.", "The formation energy is relative to double hcp La, rhombohedral Sb and orthorhombic S₈.", "Our list of phases has no other structure of this formula, so none was compared."], "values": {"formation_energy_eV_per_atom": -2.274, "energy_above_hull_meV_per_atom": 34, "cohesive_energy_eV_per_atom": 5.9, "band_gap_eV": 0.0, "states_at_fermi_level_per_eV_per_atom": 0.49, "unenhanced_sommerfeld_coefficient_mJ_per_K2_per_mol_of_atoms": 1.15, "density_g_per_cm3": 5.76, "volume_Å3_per_atom": 26.8, "magnetic_order": "none", "formation_energy_with_spin_orbit_eV_per_atom": -2.275, "band_gap_with_spin_orbit_eV": 0.0, "states_at_fermi_level_with_spin_orbit_per_eV_per_atom": 0.49, "dimensions_of_bonding": 3, "is_polar": false, "nearest_neighbours_Å": {"La–S": 2.87, "La–Sb": 3.12}, "neighbours": {"La1": "5 S (1 at 2.87, 2 at 2.94 and 2 at 3.00 Å) and 1 Sb at 3.12 Å", "La2": "5 S (1 at 2.91, 2 at 2.99 and 2 at 3.00 Å), 1 Sb at 3.12 Å and 8 La at 4.04 to 4.25 Å", "Sb": "6 La at 3.12 Å [octahedron]", "S1": "6 La (2 at 2.87 and 4 at 2.99 Å)", "S2": "6 La (2 at 2.99 and 4 at 3.00 Å)", "S3": "6 La (2 at 2.91, 2 at 2.94 and 2 at 3.00 Å)"}, "lowest_mixture_of_other_formulas": [{"formula": "LaS", "space_group": "Fm-3m", "share_of_atoms": 0.833, "formation_energy_eV_per_atom": -2.466, "structure_is_from": "the Materials Project"}, {"formula": "LaSb", "space_group": "Fm-3m", "share_of_atoms": 0.167, "formation_energy_eV_per_atom": -1.52, "structure_is_from": "the Materials Project"}], "energy_above_that_mixture_meV_per_atom": 34}, "structure": {"cell": {"a": 7.328, "b": 12.711, "c": 7.332, "beta": 109.62}, "sites": [["La", "4i", 0.2607, 0, 0.7404], ["La", "8j", 0.2393, 0.3262, 0.7385], ["Sb", "2a", 0, 0, 0], ["S", "2d", 0, 0.5, 0.5], ["S", "4g", 0, 0.3325, 0], ["S", "4h", 0, 0.1607, 0.5]], "relaxed_in": "r²SCAN+rVV10", "before_relaxation": {"source": "a calculated one from the Alexandria database", "space_group": "C2/m", "cell": {"a": 7.344, "b": 12.722, "c": 7.359, "beta": 109.53}, "sites": [["La", "4i", 0.2612, 0, 0.7403], ["La", "8j", 0.239, 0.3261, 0.7384], ["Sb", "2a", 0, 0, 0], ["S", "2d", 0, 0.5, 0.5], ["S", "4g", 0, 0.3326, 0], ["S", "4h", 0, 0.1605, 0.5]]}}, "notes_on_the_results": {"notes": ["Through its 5 S, each La shares edges with 8 La, and corners with 9 La (La–S–La 95 to 180°). That count leaves out Sb.", "The relaxed crystal is itself among the listed phases, one from Alexandria.", "No lower state came from starting with parallel spins."], "on_the_method": {"known_error": "On compounds with a large volume per atom in our tests, it missed measured formation enthalpies by 0.06 eV per atom and volumes by 1.7% on average. Its competing phases and elements may have used any of our builds. Put on one zero, their energies agreed within 0.13 meV per atom in nine of ten, but about one magnetic run in fifty ended in another state."}}, "run_times": {"relaxation_and_ground_state": ["The learned potential PET-MAD, first guess at the structure, which DFT may not use (12 atoms): 8 s on 4 vCPUs (AMD EPYC).", "r²SCAN+rVV10 single point (12 atoms, 3×3×3 k-mesh, spin-polarised): 17 s on 4 vCPUs (AMD EPYC).", "r²SCAN+rVV10 single point, 4 runs (12 atoms): from 7 s (108 k-points, light settings) to 15 s (288 k-points) on 16 vCPUs (AMD EPYC), summing to 44 s.", "r²SCAN+rVV10 relaxation (12 atoms, 5×5×5 k-mesh, 5 steps): 11 s on 16 vCPUs (AMD EPYC).", "r²SCAN+rVV10 single point with band energies (12 atoms, 135 k-points, bands at 241 k-points): 20 s on 16 vCPUs (AMD EPYC).", "r²SCAN+rVV10 single point with density of states (12 atoms, 4×4×4 k-mesh, 8×8×8 k-mesh for the density of states): 12 s on 16 vCPUs (AMD EPYC).", "r²SCAN+rVV10+SOC single point with density of states (12 atoms, 4×4×4 k-mesh, 8×8×8 k-mesh for the density of states): 65 s on 16 vCPUs (AMD EPYC).", "Together these used 42 vCPU-minutes."]}}